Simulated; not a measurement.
{"subject": "Segregation of Co to the coincidence interface of Mo(110) with two sheets of graphene", "series": ["Guests at the coincidence interface of Mo(110) with two sheets of graphene, in which the guest changes", "Co at the interfaces of Mo (bcc), in which the other material or the faces that meet changes"], "method": "Plane-wave PAW r²SCAN+rVV10, at a cutoff of 510 eV, with no spin–orbit coupling, zero-point energy or entropy. The periodic cell has 184 sites and one guest for every 1.12 nm² of the interface, 10.4 Å from its images. Its size is fixed, and its second interface, whose atoms are held, is 13.3 Å away across the Mo. The learned potential PET-OMAT proposed forms at the interface from 47 starts. r²SCAN+rVV10 relaxed 7 of those forms, mostly the likeliest to be lowest. The perfect crystal, in a cell of 128 sites, was searched likewise. The starts had the guest both on sites and in holes, and an atom that it replaces goes to the perfect crystal. A guest beside a vacancy wasn't tried, and a large one may lie lower there. Nor was it tried on the sites of the C or inside that, where it may lie lower. Relaxations ran to 0.015 eV/Å, looser than the program's default, on 4 k-points with a Gaussian smearing of 0.25 eV. Each energy is a single point on 28 k-points, at a smearing of 0.15 eV, with a search for lower electronic states, extrapolated to no smearing. In those the program solves a few k-points and interpolates to the rest, which isn't its default, and the search's trials take a coarser mesh. The other cells' meshes are about as dense. The other methods are such single points on r²SCAN+rVV10's lowest structures, scaled to their own volume of Mo: rev-vdW-DF2 (390 eV, lengths × 1.0015) and RPBE+D4 (390 eV, lengths × 0.9959). Neighbours are an element's atoms up to 1.25 times as far as its nearest. A segregation energy is a form's energy less that of the guest's lowest form in the perfect crystal, so a negative one means that the interface binds it. Whether the guest would dissolve or precipitate isn't tested.", "known_errors": "In our tests on 6 cases at interfaces, twice the area moved the lowest segregation energy by 0.04 eV on average (8% of the mean size, and at most 0.11 eV), and the change in the work of separation by 0.07 eV on average (8% of the mean size, and at most 0.18 eV). Harder searches on other potentials found a form over 0.05 eV lower, in the bulk or at the interface, in none of 20 random cases, and on the faces in 4 of 20. None of those tests had a compound wire or SiO2. ", "lab_check": "Too few measurements could be compared to pass or fail our segregation energies at interfaces. Against the only one, a loosely measured enthalpy at Al's interface with Al₂O₃, r²SCAN bound the guest too weakly, by 57% of the measured size.", "clean_interface": {"method": "r²SCAN+rVV10", "surface_cells_of_wire_and_partner": [16, 22], "angle_between_their_shortest_lattice_vectors_deg": 6.2, "wire_strain_percent": 0, "partner_principal_strains_percent": [-0.1, -2.6], "wire_thickness_A": 13.3, "partner_thickness_A": 5.9, "wire_atoms_in_a_full_layer": 16, "wire_atoms_added_at_the_interface": 0, "wires_outer_layers": [{"atoms": 16, "spacing_from_the_partners_first_layer_A": 2.43}], "pairs_across_the_interface": {"Mo-C": {"shortest_A": 2.25, "within_2.76_A": {"pairs_per_nm2": 33.1, "mean_A": 2.51}}}, "work_of_separation_J_m2": 0.99, "work_of_parting_one_layer_within_the_wire_J_m2": 6.68, "found_by": "learned potentials' searches over translations and the number of the wire's atoms, with the lowest forms relaxed in r²SCAN+rVV10. The orientation and termination were chosen, and the interface was kept sharp."}, "doubts": ["Some of these results are doubtful; see the notes after them."], "in_the_perfect_crystal": [{"form": "in place of Mo", "r²SCAN+rVV10": {"site_without_the_guest": {"neighbours": "14 Mo at a mean 2.90 Å", "Voronoi_volume_A3": 15.5}, "guest_to_neighbours_A": {"Mo": [2.72, 2.72, 2.72, 2.72, 2.72, 2.72, 2.72, 2.72, 3.11, 3.11, 3.11, 3.11, 3.11, 3.11]}, "guest_Voronoi_volume_A3": 15.4, "largest_move_of_the_host_A": 0.04, "guest_Bader_charge_e": -0.24, "guest_Hirshfeld_moment_muB": 1.9}, "rev-vdW-DF2": {"guest_Hirshfeld_moment_muB": 1.49}, "RPBE+D4": {"guest_Hirshfeld_moment_muB": 1.56}}], "at_the_interface": [{"form": "in place of Mo, 1.2 Å from the plane (the roomiest site)", "such_places_per_nm2": 0.89, "r²SCAN+rVV10": {"site_without_the_guest": {"neighbours": "10 Mo at a mean 2.86 Å and 10 C at a mean 3.43 Å", "Voronoi_volume_A3": 16.6}, "guest_to_neighbours_A": {"Mo": [2.53, 2.54, 2.68, 2.71, 2.73, 2.77, 2.92, 2.94, 3.11, 3.12], "C": [3.3, 3.31, 3.33, 3.35, 3.52, 3.53, 3.79, 3.8, 3.83, 3.83]}, "guest_Voronoi_volume_A3": 16.4, "largest_move_of_the_host_A": 0.09, "guest_Bader_charge_e": -0.26, "guest_Hirshfeld_moment_muB": 1.82, "segregation_energy_eV": -0.59}, "rev-vdW-DF2": {"guest_Hirshfeld_moment_muB": 1.18}, "RPBE+D4": {"guest_Hirshfeld_moment_muB": 1.29}}, {"form": "in place of Mo, 1.2 Å from the plane", "such_places_per_nm2": 0.89, "r²SCAN+rVV10": {"site_without_the_guest": {"neighbours": "5 C at a mean 2.86 Å and 10 Mo at a mean 2.89 Å", "Voronoi_volume_A3": 15.6}, "guest_to_neighbours_A": {"Mo": [2.53, 2.53, 2.67, 2.7, 2.75, 2.77, 2.89, 2.98, 3.1, 3.12], "C": [3.1, 3.21, 3.22, 3.35, 3.5, 3.53, 3.57, 3.7, 3.78]}, "guest_Voronoi_volume_A3": 16.1, "largest_move_of_the_host_A": 0.29, "guest_Bader_charge_e": -0.25, "guest_Hirshfeld_moment_muB": 1.81, "segregation_energy_eV": -0.51}}, {"form": "in place of Mo, 1.3 Å from the plane", "such_places_per_nm2": 0.89, "r²SCAN+rVV10": {"site_without_the_guest": {"neighbours": "4 C at a mean 2.54 Å and 10 Mo at a mean 2.87 Å", "Voronoi_volume_A3": 14.3}, "guest_to_neighbours_A": {"C": [2.13, 2.22], "Mo": [2.59, 2.61, 2.68, 2.71, 2.73, 2.75, 2.97, 3.0, 3.11, 3.15]}, "guest_Voronoi_volume_A3": 13.5, "largest_move_of_the_host_A": 0.36, "guest_Bader_charge_e": -0.14, "guest_Hirshfeld_moment_muB": 1.36, "segregation_energy_eV": -0.51}}, {"form": "in place of Mo, 1.2 Å from the plane", "such_places_per_nm2": 0.89, "r²SCAN+rVV10": {"site_without_the_guest": {"neighbours": "3 C at a mean 2.58 Å and 10 Mo at a mean 2.88 Å", "Voronoi_volume_A3": 15.0}, "guest_to_neighbours_A": {"C": [2.2, 2.26], "Mo": [2.59, 2.59, 2.72, 2.72, 2.74, 2.76, 2.97, 3.0, 3.07, 3.12]}, "guest_Voronoi_volume_A3": 13.8, "largest_move_of_the_host_A": 0.52, "guest_Bader_charge_e": -0.11, "guest_Hirshfeld_moment_muB": 1.57, "segregation_energy_eV": -0.51}}, {"form": "in place of Mo, 1.3 Å from the plane (the tightest site)", "such_places_per_nm2": 0.89, "r²SCAN+rVV10": {"site_without_the_guest": {"neighbours": "3 C at a mean 2.43 Å and 10 Mo at a mean 2.87 Å", "Voronoi_volume_A3": 14.2}, "guest_to_neighbours_A": {"C": [2.13, 2.25], "Mo": [2.57, 2.64, 2.7, 2.71, 2.71, 2.72, 2.98, 3.01, 3.1, 3.18]}, "guest_Voronoi_volume_A3": 13.5, "largest_move_of_the_host_A": 0.34, "guest_Bader_charge_e": -0.11, "guest_Hirshfeld_moment_muB": 1.51, "segregation_energy_eV": -0.49}}, {"form": "in place of Mo, 1.3 Å from the plane", "such_places_per_nm2": 0.89, "r²SCAN+rVV10": {"site_without_the_guest": {"neighbours": "3 C at a mean 2.44 Å and 10 Mo at a mean 2.87 Å", "Voronoi_volume_A3": 14.3}, "guest_to_neighbours_A": {"C": [2.11, 2.38, 2.61], "Mo": [2.57, 2.64, 2.7, 2.7, 2.71, 2.72, 3.0, 3.01, 3.11, 3.2]}, "guest_Voronoi_volume_A3": 13.6, "largest_move_of_the_host_A": 0.23, "guest_Bader_charge_e": -0.1, "guest_Hirshfeld_moment_muB": 1.58, "segregation_energy_eV": -0.44}}], "lowest_form": {"segregation_energy_eV": {"r²SCAN+rVV10": -0.59, "rev-vdW-DF2": -0.68, "RPBE+D4": -0.53}, "agreement": "The methods agree on the sign. In r²SCAN+rVV10, rev-vdW-DF2 and RPBE+D4 the interface binds the guest. They span 0.15 eV, or 22% of the largest."}, "cohesion": {"method": "The cell is parted between its two materials by 13 Å of vacuum, with a dipole correction, and relaxed. The change in the work of separation is the guest's energy on the faces less that in its lowest form at the interface (Rice and Wang's measure), so a positive one strengthens it and a negative one embrittles it. This is ideal brittle parting, with no plasticity, and it matters only as far as the guest gathers there. r²SCAN+rVV10 relaxed 6 of the potential's forms on the faces. The two materials stay joined at the cell's second interface.", "lab_check": "This sort missed its lab check, of the sign of a guest's effect on adhesion. With the guest in the lowest form that counted on either face, r²SCAN (in some cases r²SCAN+rVV10) had the right sign in 12 of 13 cases where it lowers a measured adhesion, and in 6 of 11 where it raises one (3 of 11 before we found values on oxides' faces unsound, and stopped counting them). With the guest kept on the wire's face those were 9 of 13 and 9 of 11. Most of the measurements are loose, and a bare face can be far more reactive than a real one.", "doubts": ["Some of these results are doubtful; see the notes after them."], "with_the_guest_on_the_face_of_the_wire": {"form": "in place of Mo, in the outermost plane of the face of Mo", "r²SCAN+rVV10": {"site_without_the_guest": {"neighbours": "10 Mo at a mean 2.86 Å"}, "guest_to_neighbours_A": {"Mo": [2.59, 2.59, 2.73, 2.73, 2.74, 2.74, 2.98, 2.99, 3.1, 3.11]}, "largest_move_of_the_host_A": 0.12, "guest_Bader_charge_e": -0.31, "guest_Hirshfeld_moment_muB": 1.91, "change_in_work_function_eV": -0.02, "segregation_energy_eV": -0.51}, "rev-vdW-DF2": {"guest_Hirshfeld_moment_muB": 1.34}, "RPBE+D4": {"guest_Hirshfeld_moment_muB": 1.43}, "change_in_work_of_separation_eV_per_guest": {"r²SCAN+rVV10": 0.08, "rev-vdW-DF2": 0.1, "RPBE+D4": -0.11}, "at_this_coverage": {"r²SCAN+rVV10": {"J_m2": 0.01, "percent_of_the_clean_work": 1.2}}, "agreement": "The methods disagree on the sign. In RPBE+D4 it lowers the work of separation of the interface. In r²SCAN+rVV10 and rev-vdW-DF2 it raises the work of separation of the interface. They span 0.21 eV, or 191% of the largest."}, "with_the_guest_on_the_face_of_the_other_material": {"form": "added, 1.6 Å beyond the outermost plane of the face of C", "r²SCAN+rVV10": {"guest_to_neighbours_A": {"C": [2.23, 2.24, 2.24, 2.28, 2.28, 2.28]}, "largest_move_of_the_host_A": 1.31, "guest_Bader_charge_e": 0.35, "guest_Hirshfeld_moment_muB": 2.64, "change_in_work_function_eV": 0.22, "segregation_energy_eV": 3.33}, "rev-vdW-DF2": {"guest_Hirshfeld_moment_muB": 1.99}, "RPBE+D4": {"guest_Hirshfeld_moment_muB": 2.23}, "change_in_work_of_separation_eV_per_guest": {"r²SCAN+rVV10": 3.92, "rev-vdW-DF2": 4.16, "RPBE+D4": 4.38}, "at_this_coverage": {"r²SCAN+rVV10": {"J_m2": 0.56, "percent_of_the_clean_work": 56.7}}, "agreement": "The methods agree on the sign. In r²SCAN+rVV10, rev-vdW-DF2 and RPBE+D4 it raises the work of this parting, which isn't the easiest. They span 0.46 eV, or 11% of the largest."}, "notes_on_the_results": {"doubts": ["The host's moves on the faces count from a stored cell, which moves by up to 0.2 Å with no guest.", "In RPBE+D4, on the faces, the program questioned a state or an energy (dispersion_reference_change)."]}}, "structure": {"about": "The lowest form at the interface, relaxed in r²SCAN+rVV10, in Å, from the guest outwards. The interface is normal to z.", "cell": [[1.815, 10.267, 0.0], [-9.982, 5.133, 0.0], [1.536, -0.864, 19.158]], "atoms": "Co 0.00 0.00 0.00; Mo 0.94 1.27 -1.98; Mo -0.89 -1.32 -1.98; Mo -0.90 2.52 0.16; Mo -2.70 -0.02 0.20; Mo 2.72 -0.01 0.23; Mo 0.90 -2.60 0.27; Mo -1.77 1.26 -1.95; Mo 1.81 -1.29 -1.94; Mo -1.78 -2.54 0.23; Mo 1.80 2.54 0.23; C -0.51 -1.18 3.03; C 0.86 -0.89 3.07; C -1.48 -0.18 2.97; C 1.26 0.44 3.07; C 0.29 1.44 3.19; C -1.09 1.15 3.15; C 1.82 -1.88 2.75; C -0.90 -2.49 2.72; C 2.61 0.74 2.71; C -2.81 -0.47 2.57; C 0.68 2.77 2.99; Mo 0.01 -0.02 -4.19; C -2.05 2.15 2.96; Mo 0.00 3.82 -1.94; Mo -3.59 -1.29 -1.99; Mo 3.62 1.25 -1.98; Mo 0.02 -3.86 -1.93; C 1.42 -3.20 2.62; C 3.19 -1.59 2.54; Mo -3.58 2.53 0.20; C 0.06 -3.51 2.63; C -3.22 -1.81 2.39; C 3.59 -0.25 2.54; C -2.25 -2.82 2.54; C 3.00 2.07 2.52; Mo 3.64 -2.55 0.18; C 2.02 3.06 2.63; C -3.80 0.52 2.44; C -3.41 1.86 2.62; C -0.29 3.78 2.98; C -1.66 3.48 2.96; Mo -0.90 2.55 -4.19; Mo -2.71 -0.01 -4.20; Mo 2.74 -0.02 -4.20; Mo 0.92 -2.59 -4.20; Mo 2.71 3.83 -1.96; Mo -4.51 1.28 -1.99; Mo -2.71 3.84 -1.97; Mo -2.70 -3.88 -1.94; Mo 4.55 -1.30 -1.98; Mo 2.72 -3.86 -1.99; Mo 0.93 5.10 0.26; Mo 4.55 2.52 0.14; Mo -4.54 -2.55 0.14; Mo 1.83 2.55 -4.20; Mo -1.80 -2.59 -4.19; C 2.39 -4.21 2.40; Mo -1.78 5.16 0.23; C 4.18 -2.58 2.42; C -0.35 -4.85 2.58; Mo 1.85 -5.19 0.17; C 4.39 2.38 2.38; C 4.99 0.05 2.42; C -2.66 -4.16 2.57; C -4.60 -2.13 2.37; C -5.20 0.21 2.36; C 0.11 5.09 2.70; C -4.40 2.84 2.49; C -2.61 4.48 2.67; C 3.79 -3.92 2.32; C 5.39 1.38 2.31; Mo -3.61 2.55 -4.19; Mo 3.63 -2.58 -4.19; C -0.46 0.16 6.16; C -4.00 4.18 2.50; C 0.54 -0.84 6.25; C 1.99 -5.54 2.42; C -1.85 -0.15 6.10; C 0.61 -5.86 2.46; C -0.06 1.49 6.23; C 1.94 -0.55 6.16; C -2.25 -1.49 5.93; C 0.14 -2.18 6.14; C 2.33 0.78 6.12; Mo -0.90 -1.30 -6.41; Mo 0.92 1.26 -6.42; C 1.34 1.79 6.23; C -1.26 -2.47 6.05; C -2.84 0.84 5.97; Mo 0.92 5.12 -4.18; Mo -4.52 -2.59 -4.20; Mo 4.54 2.55 -4.20; C -1.05 2.50 6.12; C -2.21 5.80 2.55; Mo -1.81 1.26 -6.41; Mo 1.83 -1.31 -6.42; Mo -4.51 5.10 0.16; C 2.91 -1.56 5.97; Mo 4.55 -5.12 0.13; Mo -1.80 5.11 -4.20; C -3.60 -1.78 5.56; Mo -5.44 -0.02 -4.21; Mo 1.82 -5.15 -4.20; C 1.13 -3.18 6.06; C -2.43 2.18 6.12; C 2.51 -2.88 5.87; C -4.18 0.54 5.61; C 1.74 3.12 6.13; C -4.56 -0.78 5.39; C 3.71 1.10 6.07; C -0.65 3.83 6.12; C -1.66 -3.81 6.02; C 4.27 -1.25 5.94; Mo 0.02 3.83 -6.41; C 0.74 4.12 6.19; Mo -3.62 -1.31 -6.42; Mo 0.01 -3.87 -6.42; Mo 3.64 1.26 -6.43; C -4.00 -3.11 5.54; C 2.98 -6.55 2.28; C 0.73 -4.51 6.03; C 4.68 0.09 5.94; C -3.40 3.20 5.96; C 4.11 2.44 5.89; C 3.13 3.43 6.01; Mo -3.61 6.40 -2.01; C 3.47 -3.88 5.58; Mo 3.64 -6.43 -2.02; C -0.67 -4.81 6.10; C -1.62 4.84 5.92; C -3.19 6.81 2.36; Mo -2.72 3.83 -6.42; Mo -4.54 1.27 -6.42; Mo 2.74 3.83 -6.42; C 4.39 -6.26 2.27; Mo -2.71 -3.88 -6.42; Mo 4.54 -1.30 -6.43; Mo 2.73 -3.87 -6.43; C -2.99 4.53 5.89; Mo -4.53 5.12 -4.20; C 5.23 -2.27 5.84; C 3.07 -5.21 5.52; C 4.84 -3.58 5.58; C 1.71 -5.50 5.86; C 5.46 2.73 5.52; Mo -0.27 0.36 8.41; C -1.23 6.16 5.82; Mo 0.02 -0.02 -8.61; Mo 0.64 -2.19 8.38; Mo 2.42 0.43 8.38; Mo -3.01 0.42 8.32; Mo -2.12 -2.15 8.34; C -3.95 5.55 5.78; Mo -1.15 2.93 8.38; Mo -0.90 2.55 -8.60; Mo 1.54 2.98 8.39; Mo -2.74 -0.03 -8.63; Mo 0.91 -2.58 -8.65; Mo 2.73 -0.03 -8.68; C 4.03 -6.21 5.35; Mo -1.81 -2.59 -8.64; Mo 1.85 2.55 -8.65; Mo 3.36 -2.15 8.31; C -3.56 6.86 5.50; Mo -3.89 2.95 8.29; Mo -1.19 -4.73 8.37; Mo 1.56 -4.76 8.32; Mo -3.64 2.54 -8.64; Mo 3.62 -2.59 -8.67; Mo -3.63 6.40 -6.43; Mo 5.16 0.41 8.28; Mo 4.28 2.94 8.29; Mo 3.64 -6.44 -6.43; Mo -4.81 -2.16 8.37; Mo 0.94 5.12 -8.65; Mo -4.53 -2.60 -8.65; Mo 4.56 2.55 -8.68; Mo -2.09 5.51 8.30; Mo -1.81 5.11 -8.62; Mo -5.45 -0.03 -8.65; Mo 1.83 -5.14 -8.67; Mo 4.27 -4.74 8.37; Mo -4.53 5.12 -8.68"}, "notes_on_the_results": {"doubts": ["In RPBE+D4, at the interface, the program questioned a state or an energy (dispersion_reference_change)."]}, "run_times": ["r²SCAN+rVV10 stresses of the perfect crystal, for its lattice, in the DFT code (1 atoms): 11 s on 16 vCPUs (AMD EPYC).", "relaxations with the learned potential PET-OMAT, which propose the guest's sites, 3 runs (128 to 184 atoms): 77 to 210 s each on 16 vCPUs (Intel Xeon).", "r²SCAN+rVV10 relaxation, 5 runs (128 to 184 atoms): 284 to 2,147 s each on 8 vCPUs (AMD EPYC, Intel Xeon).", "r²SCAN+rVV10 relaxation, 9 runs (128 to 184 atoms): 491 to 1,232 s each on 16 vCPUs (AMD EPYC, Intel Xeon, Intel Xeon 6975P-C).", "r²SCAN+rVV10 single point, with a search for lower electronic states, in the DFT code (128 atoms): 37 s on one H200.", "r²SCAN+rVV10 single point, with a search for lower electronic states, in the DFT code (128 atoms): 269 s on 32 vCPUs (Intel Xeon).", "rev-vdW-DF2 stresses of the perfect crystal, for its lattice, in the DFT code (1 atoms): 12 s on 16 vCPUs (AMD EPYC).", "rev-vdW-DF2 single point, with a search for lower electronic states, in the DFT code, 7 runs (128 to 185 atoms): 14 to 35 s each on one H100.", "RPBE+D4 stresses of the perfect crystal, for its lattice, in the DFT code (1 atoms): 9 s on 16 vCPUs (AMD EPYC).", "RPBE+D4 single point, with a search for lower electronic states, in the DFT code, 7 runs (128 to 185 atoms): 23 to 49 s each on one H100.", "r²SCAN+rVV10 single point, with a search for lower electronic states, in the DFT code, 10 runs (184 to 185 atoms): 35 to 108 s each on one H100.", "r²SCAN+rVV10 relaxation, 12 runs (184 to 185 atoms): 29 to 86 s each on one H100."]}